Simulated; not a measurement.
{"formula": "Co3O2F4", "space_group": "P2_1/c", "property": "band gap", "method": {"name": "HSE06, without phonons or spin–orbit coupling", "program": "dft", "known_error": "In our tests on 44 magnetic insulators of 3d metals, HSE06 missed the measured gap, mostly an edge of absorption, by 0.7 eV on average, and was usually too wide."}, "notes": ["HSE06's band edges were sought on its k-mesh, at points where the ground state's bands lie at or near their edges, and where its own levels pointed to a narrower gap. So a place that symmetry doesn't fix is usually taken from those bands, and is only rough.", "Excitations within a partly filled d shell can absorb light far below this gap.", "Coordinates of k are in the reciprocal axes of the conventional cell.", "The remaining notes are on the crystal's structure and ground state.", "r²SCAN+U can choose the wrong magnetic order, or give one to a crystal that really has none."], "structure": {"cell": {"a": 4.547, "b": 4.616, "c": 10.301, "beta": 115.88}, "sites": [["Co", "2a", 0, 0, 0], ["Co", "4e", 0.2872, 0.0374, 0.3265], ["O", "4e", 0.033, 0.1831, 0.8336], ["F", "4e", 0.3029, 0.6865, -0.0004], ["F", "4e", 0.3832, 0.2262, 0.1692]], "relaxed_in": "r²SCAN+U (U = 2.3 eV on Co)", "starting_structure": "a calculated one from the Materials Project"}, "values": {"band_gap_eV": 2.51, "gap_type": "direct", "valence_top_at": "near k = (0.33, 0.38, −0.5)", "conduction_bottom_at": "near k = (0.33, 0.38, −0.5)", "least_direct_gap_eV": 2.51, "sizes_of_the_largest_moments_within_atomic_spheres_μB": {"Co": 2.89, "O": 0.21}}, "ground_state": {"method": "r²SCAN+U", "program": "dft", "energy_above_hull_meV_per_atom": 76, "band_gap_eV": 1.4, "magnetic_order": "antiferromagnetic", "kind_of_order_is_decided_in_this_method": false}, "notes_on_the_results": {"notes": ["The valence bands are as high at a point near k = (0.23, 0.21, −0.29), to within 0.01 eV."]}, "run_times": {"this_property": ["HSE06 single point with band energies (18 atoms, 50 k-points, bands at 12 k-points, spin-polarised): 2.2 min on 16 vCPUs (AMD EPYC)."]}}